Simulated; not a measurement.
{"formula": "Sr3Pd2Al2", "space_group": "Pbcm", "property": "plasma frequency and Fermi velocity", "method": {"name": "r²SCAN", "program": "The DFT code and BoltzTraP2 26.3.1", "known_error": "In our tests on 28 metals, its plasma frequencies missed the measured ones by 13% in the median and were mostly too high, most of all in the magnets Fe and FeSn, at 1.7 and 2.6 times the measured."}, "notes": ["BoltzTraP2 interpolated the bands from 6880 irreducible k-points. The sums over the Fermi surface are at 300 K, without spin–orbit coupling. The plasma frequency is Drude's, unscreened. All electrons are taken to have one mean free path λ, which isn't calculated. Correlations that make electrons heavier are left out."], "structure": {"cell": {"a": 6.238, "b": 8.388, "c": 14.19}, "sites": [["Sr", "4d", 0.1454, 0.232, 0.25], ["Sr", "8e", 0.3581, 0.6069, 0.5976], ["Pd", "8e", 0.1263, 0.5273, 0.09], ["Al", "4c", 0.1046, 0.25, 0], ["Al", "4d", 0.3229, 0.5835, 0.25]], "relaxed_in": "r²SCAN", "starting_structure": "a calculated one from the Alexandria database"}, "values": {"plasma_frequency_eV": 2.01, "rms_fermi_velocity_1e5_m_per_s": 2.61, "resistivity_times_mean_free_path_1e-16_ohm_m2": 35.3, "lowest_plasma_frequency_eV": 1.3, "highest_plasma_frequency_eV": 2.57, "resistivity_times_mean_free_path_along_best_axis_1e-16_ohm_m2": 25.2, "resistivity_times_mean_free_path_along_worst_axis_1e-16_ohm_m2": 69.3}, "ground_state": {"method": "r²SCAN", "program": "dft", "energy_above_hull_meV_per_atom": 31, "magnetic_order": "none"}, "notes_on_the_results": {"notes": ["The plasma frequency is 2.57 eV along b, 1.96 along c and 1.30 along a, with a root mean square of 2.01. On their own k-mesh, these sums have 0.60 states per eV and atom at the Fermi level.", "The resistivity times λ is 25.2 × 10⁻¹⁶ Ω m² along b, 32.4 along c and 69.3 along a, with a harmonic mean of 35.3."]}, "run_times": {"this_property": ["r²SCAN single point with band energies, 27 runs (28 atoms, 105 k-points): from 48 s (bands at 28 k-points) to 3.8 min (bands at 320 k-points) on 16 vCPUs (Intel Xeon), summing to 63 min.", "BoltzTraP2, band interpolation and Boltzmann transport, 6 runs (28 atoms): from 2 s (11 bands, 64 irreducible k-points) to 41 s (12 bands, 2,499 irreducible k-points) on 4 vCPUs (AMD EPYC), summing to 59 s.", "BoltzTraP2, band interpolation and Boltzmann transport (28 atoms, 12 bands, 6,880 irreducible k-points): 2.7 min on 32 vCPUs (AMD EPYC).", "Together these used 18 vCPU-hours."]}}